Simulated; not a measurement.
{"formula": "InGaTe3", "space_group": "Cc", "property": "dielectric response", "method": {"name": "r²SCAN perturbation theory for the field, and r²SCAN+rVV10 finite displacements for the vibrations, at 0 K", "program": "dft", "known_error": "In our tests against measurements, in r²SCAN, electronic permittivities of main-group and closed-shell compounds were typically 4% too high (65 crystals), and static ones under 20 were 4% off (85, mostly measured at room temperature)."}, "notes": ["In our tests on crystals that have gaps under 1.5 eV and no Pb or Bi, the electronic permittivity was up to 40% off.", "The indices and the reflectance, at normal incidence, hold well below the gap and above the vibrations, and the polarisability is by Clausius and Mossotti's relation. A single permittivity is a mean over directions, and the single index and the reflectance follow from the mean electronic permittivity. The principal indices are listed lowest first, and the birefringence is their spread.", "Tensors have x along a and y in the plane of a and b, and a Born tensor is that of the atom at its site's listed position, with a row for each direction of the field. An element's sites are numbered in the structure's order.", "The listed frequencies are harmonic, at Γ and transverse, with each degenerate set given once. Stability away from Γ wasn't calculated.", "The static permittivity is for a cell that keeps its shape, so it leaves out any part from a piezoelectric strain.", "The values leave out spin–orbit coupling.", "The remaining notes are on the crystal's structure and ground state.", "Without spin–orbit coupling, a narrow gap in r²SCAN+rVV10 of a compound of Sb, Te, Hg or Tl can be too wide as well as too narrow.", "With spin–orbit coupling a gap in r²SCAN+rVV10 is usually too narrow, so it needn't be nearer the real one than the gap without."], "caution": "Some of these results are doubtful; see the notes after them.", "structure": {"cell": {"a": 7.439, "b": 12.891, "c": 7.454, "beta": 110.14}, "sites": [["In", "4a", 0, 0.0895, 0], ["Ga", "4a", 0.0264, 0.2515, 0.5003], ["Te", "4a", 0.1097, 0.4162, 0.3521], ["Te", "4a", 0.1444, 0.2715, 0.8813], ["Te", "4a", 0.18, 0.085, 0.4014]], "relaxed_in": "r²SCAN+rVV10", "starting_structure": "a calculated one, made by putting other elements into a structure from the Materials Project or the Crystallography Open Database and relaxing it with the learned potential PET-OMat"}, "values": {"static_permittivity": 13.3, "electronic_permittivity": 9.61, "ionic_permittivity": 3.7, "refractive_index": 3.1, "principal_refractive_indices": [3.024, 3.079, 3.196], "birefringence": 0.172, "reflectance_below_the_gap": 0.262, "electronic_polarisability_Å3_per_formula_unit": 29.7, "static_permittivity_tensor": [[12.4, 0, -0.8], [0, 12.3, 0], [-0.8, 0, 15.2]], "electronic_permittivity_tensor": [[9.53, 0, 0.2], [0, 9.15, 0], [0.2, 0, 10.2]], "born_charges_e": [{"site": "In", "mean": 2.78, "tensor": [[2.89, 0.47, -0.11], [-0.68, 2.69, -0.06], [-0.23, -0.07, 2.77]]}, {"site": "Ga", "mean": 2.55, "tensor": [[2.46, 0.54, 0.1], [-0.62, 2.51, -0.44], [0.12, 0.46, 2.67]]}, {"site": "Te1", "mean": -1.74, "tensor": [[-2.22, -0.33, 0.03], [-0.29, -1.63, 0.15], [-0.17, -0.05, -1.38]]}, {"site": "Te2", "mean": -1.73, "tensor": [[-2.12, -0.58, -0.39], [-0.48, -1.2, 0.46], [-0.4, 0.48, -1.85]]}, {"site": "Te3", "mean": -1.86, "tensor": [[-1.0, -0.17, 0.37], [0, -2.37, 0.11], [0.68, -0.12, -2.2]]}], "infrared_active_frequencies_cm-1": [32, 33, 38, 56, 56, 60, 68, 72, 77, 77, 85, 107, 128, 132, 132, 153, 155, 157, 158, 171, 181, 185, 187, 190, 199, 218, 223], "permittivity_that_each_adds": [0.05, 0.47, 0.15, 0.05, 0.44, 0.0, 0.06, 0.06, 0.03, 0.02, 0.03, 0.07, 0.01, 0.01, 0.01, 0.36, 0.0, 0.15, 0.39, 0.47, 0.03, 0.01, 0.32, 0.1, 0.12, 0.17, 0.09], "other_optical_frequencies_cm-1": [], "highest_polar_longitudinal_frequency_cm-1": 228}, "ground_state": {"method": "r²SCAN+rVV10", "program": "dft", "energy_above_hull_meV_per_atom": 3, "magnetic_order": "none"}, "notes_on_the_results": {"notes": ["The least direct gap is only 1.07 eV in r²SCAN+rVV10, whose gaps are usually too narrow, so the electronic permittivity and the figures that grow with it may be too large. In our tests r²SCAN's ε∞ was 7% above measurement in GaAs, but 29% in Cu₂O, whose band edge has d states.", "Of the 3.70 that the ions add to the mean permittivity, 0.47 comes from the vibration at 171 cm⁻¹ (kinetic energy 63% Ga and 37% Te), 0.47 from that at 33 cm⁻¹ (73% Te and 19% In) and 0.44 from that at 56 cm⁻¹ (76% Te and 17% In). The polar vibrations' mean frequency, weighted by what each adds and taken over inverse squares, is 67 cm⁻¹. That leaves out those under 33 cm⁻¹, which together add only 0.05.", "The lowest optical vibration's kinetic energy is 69% Te and 22% In, and the highest one's 71% Ga and 27% Te."]}, "run_times": {"this_property": ["r²SCAN+rVV10 finite-difference Γ-point phonons with their ground state (10 atoms, 80 k-points): 3.0 min on 16 vCPUs (AMD EPYC).", "r²SCAN DFPT permittivity and Born charges with their ground state (10 atoms, 80 k-points, 7×7×7 k-mesh for the density and further k-points of its own for the field's response): 10 s on one H100 GPU.", "Together these used 48 vCPU-minutes and 10 s of an H100."]}}